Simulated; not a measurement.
{"step": "CH2* + O* → CH* + OH*", "face": "Ni(111)", "about": "Part of a network of reactions for the thermal atomic layer deposition of Ni on itself. The slab was cut from the crystal at rev-vdW-DF2's lattice (a = 3.497 Å), and is 6.1 Å thick, with its lowest 50% of atoms held. It's a magnet in rev-vdW-DF2, with up to 0.7 μB on an atom, and the learned potentials that proposed its structures take no spin. In rev-vdW-DF2's tests of this slab with Cl, CO and an adatom, a finer k-mesh than the energies' moved an energy of adsorption by up to 0.01 eV (0.8%), a wider cell (where the site was the same) by 0.007 eV (0.4%), and more held layers by 0.01 eV (0.6%), where the percentages are of those energies' mean size. r²SCAN+rVV10 makes the clean slab a stronger magnet than rev-vdW-DF2 does (0.81 μB an atom against 0.65), and can stand apart on it: counted from CH₄ and H₂, it puts a C atom 0.48 eV higher, against at most 0.13 on the pure metals without spin.", "method": "Plane-wave PAW DFT in our DFT code. rev-vdW-DF2 made the structures and vibrations, from starts that learned potentials proposed, and r²SCAN+rVV10, optB88-vdW and RPBE are single points on those structures. optB88-vdW is close kin to rev-vdW-DF2, so their agreement shows little, and RPBE has no dispersion, so it binds large fragments too weakly. A star marks what is adsorbed. Each fragment is alone in its cell on a clean face, where a film that grows is crowded and rough. Energies are electronic, with no zero-point energy unless they say so. The slab is Ni64, with its lowest 32 atoms held, in a cell of 0.85 nm² by 22.5 Å, with a dipole correction. Its k-mesh is 2×2 shifted for structures and 3×3 shifted for energies, which are extrapolated from a Gaussian smearing of 0.2 eV. Each energy had a search for lower electronic states. rev-vdW-DF2's also tested for a magnet, and the other methods have spin only where it found one. Wavenumbers are with the slab held still, so by the reduced mass the stretch of a bond to one of its atoms is too low, by up to about half where that atom is much the lighter. Reactants and products are each at their lowest found, and apart, from runs that aren't among those timed here. Atoms count as bonded within 1.22 times the sum of their covalent radii plus 0.1 Å, and hollows of different stacking aren't told apart.", "search": "The learned potential PET-MAD began 18 scans and 40 guesses with the bonds half made, and refined the lowest, which it also tried at 24 other places. Another learned potential climbed from 32 copies of the lowest tops. DFT tried 2 of the lowest paths, and a lower one may exist. Moves between sites and conformers are taken to be faster than the step. One calculator jumped between all these structures, which is the likely cause of any warning on its trajectory's energy.", "known_errors": ["Against 15 barriers of small molecules on Ru, Rh, Ir and NiAl, derived from measurements (three are those of functionals that match molecular beams, one of them RPBE), the mean absolute error was 0.41 eV (46% of the mean size) in rev-vdW-DF2, 0.50 (55%) in r²SCAN+rVV10, 0.35 (39%) in optB88-vdW and 0.16 (18%) in RPBE. On average rev-vdW-DF2 put the 7 from the gas 0.56 eV (77%) too low, the 5 splittings on the surface 0.29 eV (31%) too low and the 3 recombinations 0.28 eV (22%) too high. In rev-vdW-DF2, 29 differences between them of over 0.2 eV (0.87 on average) were 58% off, and 86% had the right sign. So rev-vdW-DF2 missed our pass mark (0.2 eV and 25%, with differences under 50% off and 85% right in sign). RPBE met it. Trends between faces are barely tested. No measured case had a halogen, a precursor or a large ligand, or was on Mo or a silicide.", "A random 162 steps were searched again on PET-MAD alone, about three times as hard and from another seed. In rev-vdW-DF2 its top was over 0.1 eV lower (about 14% of a typical barrier) in 24, and that much higher in 11. Only 10 of the lower ones were converged saddles that lead to the products, and those were at most 0.5 eV lower.", "As a test of the program alone, VASP made r²SCAN+rVV10 single points on the same structures for 1099 steps of smaller fragments without spin. Its barriers differed from our DFT code's by a mean 0.004 eV (0.6% of their mean size), and by at most 0.03."], "outcome": "The top is a saddle that was converged on DFT's forces, with a negative curvature along its mode. DFT relaxations from its two sides gave the structures before and after it. Those could stop at 0.05 eV/Å, so either may be a shelf and no true minimum.", "top_above_the_reactants_eV": {"rev-vdW-DF2": 1.18, "r²SCAN+rVV10": 1.17, "optB88-vdW": 1.22, "RPBE": 1.2, "range": "0.05 eV, 4% of their mean size (0.05 eV without RPBE)"}, "reaction_energy_eV": {"rev-vdW-DF2": -0.16, "r²SCAN+rVV10": -0.26, "optB88-vdW": -0.17, "RPBE": -0.15, "range": "0.11 eV, 59% of their mean size (0.10 eV without RPBE)", "signs": "agree"}, "rates": {"about": "By transition-state theory, at kT/h over the highest in free energy of the top and the two sides, with no tunnelling, diffusion or count of equivalent paths. Where two fragments meet, a constant is per site, and is to be multiplied by both coverages. The adsorbate's atoms vibrate harmonically on a rigid slab, with imaginary modes and those under 50 cm⁻¹ raised to that, which understates the entropy of what is loosely bound.", "°C": [200, 300, 400], "forward": {"rev-vdW-DF2_zero_point_change_to_the_top_eV": -0.12, "rev-vdW-DF2_prefactor_over_the_top_at_300_°C_per_s": "9.3e+12", "log10_rate_constant_per_s": {"rev-vdW-DF2": [1.6, 3.7, 5.1], "r²SCAN+rVV10": [1.7, 3.7, 5.2], "optB88-vdW": [1.2, 3.3, 4.8], "RPBE": [1.4, 3.5, 5.0], "range": [0.5, 0.4, 0.4], "range_without_RPBE": [0.5, 0.4, 0.4]}}, "backward": {"rev-vdW-DF2_zero_point_change_to_the_top_eV": -0.16, "rev-vdW-DF2_prefactor_over_the_top_at_300_°C_per_s": "7.7e+12", "log10_rate_constant_per_s": {"rev-vdW-DF2": [0.3, 2.5, 4.1], "r²SCAN+rVV10": [-0.7, 1.7, 3.4], "optB88-vdW": [-0.3, 2.0, 3.7], "RPBE": [0.2, 2.4, 4.0], "range": [1.0, 0.8, 0.7], "range_without_RPBE": [1.0, 0.8, 0.7]}}}, "in_rev-vdW-DF2": {"apart": {"CH2*": "C to 3 Ni; H to 1 Ni", "O*": "O to 3 Ni", "CH*": "C to 3 Ni", "OH*": "O to 3 Ni"}, "along_the_path": {"before": {"eV_against_the_top_on_the_structures_mesh": -0.99, "parting_C1–H2_Å": 1.1, "forming_H2–O4_Å": 2.6, "bonded": "C to 3 Ni; H to 1 Ni; O to 3 Ni"}, "top": {"eV_against_the_top_on_the_structures_mesh": 0.0, "parting_C1–H2_Å": 1.42, "forming_H2–O4_Å": 1.33, "bonded": "C to 3 Ni; H to 1 Ni; O to 3 Ni"}, "after": {"eV_against_the_top_on_the_structures_mesh": -1.16, "parting_C1–H2_Å": 3.95, "forming_H2–O4_Å": 0.97, "bonded": "C to 3 Ni; O to 3 Ni"}}, "at_the_top": {"bonds_to_the_slab_Å": {"C1–Ni(s)": [1.86, 1.87, 1.96], "H2–Ni(s)": [1.72], "O4–Ni(s)": [1.86, 1.88, 2.09]}, "own_bonds_Å": {"C1–H3": 1.1}, "bader_charge_e": -1.08, "bader_charges_e": {"C1": -0.6, "H2": 0.35, "H3": 0.09, "O4": -0.91}, "work_function_eV": {"clean": 5.33, "with_it": 5.22}, "d_band_centre_of_the_bonded_atoms_when_clean_eV": -1.46, "moment_of_the_cell_μB": {"clean": 41.45, "with_it": 40.38}, "largest_move_of_a_slab_atom_Å": 0.13, "wavenumbers_cm-1": "1570i 229 337 378 442 472 553 570 673 809 1406 2962", "structure_Å": "C1 0.00 0.00 1.30; H2 -0.68 1.21 1.57; H3 0.14 -0.35 2.34; O4 -1.26 2.38 1.31; Ni(s) -1.36 0.70 0.08; Ni(s) -0.08 -1.39 0.07; Ni(s) 1.20 0.77 0.09; Ni(s) -2.58 2.94 0.10; Ni(s) -0.03 2.99 0.05"}}, "run_times": ["a search for a fragment's poses with the learned potential PET-MAD (67 atoms): 92 s on 16 vCPUs (AMD EPYC).", "a search for a step's saddles with the learned potential PET-MAD (68 atoms): 1,638 s on 16 vCPUs (AMD EPYC).", "rev-vdW-DF2 search for a saddle and its ends in our DFT code, with the learned potential PET-MAD choosing the steps (68 atoms): 773 s on 16 vCPUs (AMD EPYC).", "rev-vdW-DF2 relaxation of a slab in our DFT code (64 atoms): 78 s on 16 vCPUs (AMD EPYC).", "rev-vdW-DF2 single point on a slab in our DFT code, with a search for lower electronic states, 3 runs (64 to 68 atoms): 145 to 177 s each on 16 vCPUs (AMD EPYC, Intel Xeon).", "r²SCAN+rVV10 single point on a slab in our DFT code, with a search for lower electronic states, 2 runs (64 to 68 atoms): 550 to 591 s each on 16 vCPUs (Intel Xeon).", "optB88-vdW single point on a slab in our DFT code, with a search for lower electronic states, 2 runs (64 to 68 atoms): 149 to 158 s each on 16 vCPUs (AMD EPYC).", "RPBE single point on a slab in our DFT code, with a search for lower electronic states, 2 runs (64 to 68 atoms): 158 to 316 s each on 16 vCPUs (AMD EPYC, Intel Xeon).", "searches for saddles and their ends with a learned potential, and not DFT (68 atoms): 16 s on one shared H100.", "rev-vdW-DF2 force constants of an adsorbate by finite differences in our DFT code (68 atoms): 1,912 s on 16 vCPUs (Intel Xeon)."]}